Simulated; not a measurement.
{"film": "amorphous Na₂Si₂O₅", "guest": "Sn", "charge": "+2", "method": "Plane-wave PAW DFT in our DFT code, at Γ, in fixed periodic cells with one added atom of the guest. Many starts were proposed by a learned potential, and r²SCAN found every structure here, with a cutoff of 330 eV, coarse grids and a held total spin. Energies are single points at those structures, with a free spin and the program's search for lower electronic states, in r²SCAN, r²SCAN+rVV10 and PBEsol at 570 eV, and in HSE06 and DD-PBE0 at 510 eV. (The cutoffs are smooth, and the program's warnings quote their upper ends, 10% higher.) Another method may prefer another site, spin or path than r²SCAN's. DD-PBE0 is PBE0 with 1/ε∞ of exact exchange, here 0.44. A full shell with a wide gap was tested for a magnetic state only in r²SCAN. There is no spin–orbit coupling, and no thermal or zero-point term. A cell's highest filled and lowest empty Kohn–Sham levels are given where they lie at the guest, shifted for its images, which can put them outside the gap.", "cells": "The film is modelled by 6 periodic cells, with no surface, which were chosen from 8 for a low energy, a wide gap and few dangling bonds. First the learned potential PET-MAD-S 1.6 quenched them from the melt at a median rate of about 70 K/ps, with springs to keep hot anions from pairing. r²SCAN, in an earlier build of our DFT code, then aged each by keeping whichever of over 100 local disturbances lowered it, and r²SCAN+rVV10 relaxed it to zero stress. This record uses 2 of them.", "check_against_measurements": "This film and charge haven't been checked. In the method's main check, which it missed, singly charged ions' barriers in SiO₂ and As₂Se₃ were about a quarter too low. Six looser comparisons were from 56% too low to 31% too high, and four disputed or doubtful measurements were missed by factors of 2 to 9.", "known_errors": "Cells' barriers scatter by a median 21% of their mean. A missed chain leaves a barrier too high, and a missed site too low. Searched twice as hard from another seed, 11 barriers under 2.8 eV moved by a mean of 7% (37% at worst). Higher ones are usually too high: 11 moved by a mean of 12% (39% at worst), mostly downwards. The RPA, at r²SCAN's structures, differed from 113 full shells' barriers by a mean of 4%, and VASP's r²SCAN from 14 barriers by 1%. In cells four times as large, 9 barriers at charge +1 moved by a mean of 1.4%, and 3 other saddles weren't found again. Real films have rarer and deeper traps, and other defects, than a few small cells do.", "film_alone": {"atoms_in_a_cell": {"Na": 24, "O": 60, "Si": 24}, "density_g_per_cm3": 2.49, "r²SCAN_permittivity_at_Γ_as_a_median_of_three_cells": {"static": 5.92, "optical": 2.27}, "gap_at_Γ_eV": {"r²SCAN": 4.28, "r²SCAN+rVV10": 4.16, "PBEsol": 3.69, "HSE06": 5.36, "DD-PBE0": 8.0}}, "definitions": "A cell's barrier is the highest top on the lowest chain of hops found that takes the guest from its lowest site to a site at least 10 Å away, and counts from the lowest site. The search, in r²SCAN, pulled the guest from the low sites in many directions, ran elastic bands between some of them, converged the saddles that mattered, and relaxed to both sides of each. The other methods were run only at the first site and r²SCAN's one or two highest tops, so they can miss their own highest. It's that atom's own barrier, with no field and no other defect. The charge is the whole cell's, and the barrier has no correction for its images. The film's strain energy is that of its atoms as they stand, with the guest taken away, over the untouched film. Its lasting change compares the last site with the first, each emptied and relaxed. Two of the film's atoms count as bonded up to 0.33 Å over their covalent radii's sum, unless both are Si, Ge, B or P and they share two or more N, O or C neighbours. A bond is listed as broken or made only if their distance also changes by over 0.5 Å, and a metal's contacts with metals, Si or Ge aren't listed.", "this_charge's_mean_energy_over_the_stablest_at_mid-gap_eV": {"r²SCAN": 0.0, "HSE06": 0.0}, "mean_barrier_eV": {"r²SCAN": 2.26, "r²SCAN+rVV10": 2.26, "PBEsol": 2.01, "HSE06": 2.21, "DD-PBE0": 2.4}, "methods_spread_percent_of_r²SCAN's": 17, "methods_agree_on_the_cells'_order": true, "rates": {"about": "log₁₀ of the rate a second of such a move, from each method's mean barrier, with an assumed prefactor of 10¹³ a second, no field, and the film and the charge unchanged. An error of 0.2 eV is 1.5 powers of ten at 400 °C.", "100 °C": {"r²SCAN": -17.5, "r²SCAN+rVV10": -17.5, "PBEsol": -14.1, "HSE06": -16.8, "DD-PBE0": -19.4, "r²SCAN's_slowest_and_fastest_cells": [-19.7, -15.4]}, "400 °C": {"r²SCAN": -3.9, "r²SCAN+rVV10": -3.9, "PBEsol": -2.0, "HSE06": -3.5, "DD-PBE0": -5.0, "r²SCAN's_slowest_and_fastest_cells": [-5.1, -2.8]}}, "by_cell": {"cell 1": {"search": "6 paths that a learned potential proposed, 430 pulls (21 of them drawing together atoms of the film that had lost a bond) and 15 bands met 326 sites and 72 converged saddles, in 28,814 force calls, of which the last 4,338 gained little or nothing.", "barrier_eV": {"r²SCAN": 2.42, "r²SCAN+rVV10": 2.41, "PBEsol": 2.2, "HSE06": 2.43, "DD-PBE0": 2.74}, "r²SCAN": {"lowest_site": {"film's_bonds_changed": {"broken": {"Na–O": 44, "Si–O": 2}, "made": {"Na–O": 39, "Si–O": 2}}, "neighbours_Å": "O 2.05, O 2.09, O 2.22, O 2.32, Na 3.19", "guest's_Bader_charge_e": 1.4, "cell's_moment_μB": 0, "highest_filled_level": {"over_the_film's_valence_edge_eV": -0.61, "share_on_the_guest": 0.4}, "film's_strain_energy_eV": 4.23, "atoms_within_3.6_Å_of_the_guest_xyz": "O 0.90 -1.48 1.11; O -1.87 -0.90 -0.31; O 0.82 -1.01 -1.80; O -0.78 0.55 2.12; Na -2.55 1.41 -0.63; Na 2.92 -0.20 -1.21; Na 0.51 3.11 -0.45; Si 0.26 1.35 3.01; Na 0.40 0.81 -3.24; Si 1.42 -2.97 0.70; Si -2.62 -2.12 0.41; Si 0.58 -2.56 -2.17; O 1.22 2.36 2.19; Na -0.32 -1.47 3.11; O -1.57 3.20 0.29"}, "highest_top": {"distance_from_the_lowest_site_Å": 6.2, "film's_bonds_changed_since_then": {"broken": {"Na–O": 24}, "made": {"Na–O": 29}}, "neighbours_Å": "O 2.14, O 2.20, O 2.41, Na 3.28", "guest's_Bader_charge_e": 1.43, "cell's_moment_μB": 0, "lowest_empty_level": {"over_the_film's_valence_edge_eV": 2.46, "share_on_the_guest": 0.51}, "film's_strain_energy_eV": 3.5, "atoms_within_3.6_Å_of_the_guest_xyz": "O 1.16 -1.80 -0.01; O 1.71 1.18 0.72; O 0.13 2.20 -0.99; O -1.23 -2.23 0.92; Si -0.19 -2.70 -0.29; O -0.81 -2.25 -1.66; Si 1.57 2.47 -0.21; O -2.98 -0.35 0.06; Na 2.70 -0.79 1.49; Na -2.04 -0.62 -2.49; O 0.76 -0.03 -3.23; Si -2.85 -1.88 0.70; Na 0.28 1.03 3.40"}, "hops": [{"top_eV": 1.92, "top_is": "the highest point of a pull or a band, as no saddle converged", "neighbours_at_the_top_Å": "O 2.09, O 2.13, O 2.23, Na 2.97, Na 3.54", "next_site_eV": 0.62, "neighbours_there_Å": "O 2.10, O 2.14, O 2.17, O 2.27, Na 3.27", "guest_moves_Å": 0.2, "film's_largest_move_Å": 2.5}, {"top_eV": 2.05, "top_is": "the highest point of a pull or a band, as no saddle converged", "neighbours_at_the_top_Å": "O 1.98, O 2.01, Na 2.89, Na 3.27, Na 3.48", "next_site_eV": 0.19, "neighbours_there_Å": "O 2.04, O 2.10, O 2.16, Na 3.03, Na 3.56, Na 3.59", "guest_moves_Å": 5.4, "film's_largest_move_Å": 2.9, "lesser_sites_passed": 3}, {"top_eV": 2.42, "neighbours_at_the_top_Å": "O 2.14, O 2.20, O 2.41, Na 3.28", "next_site_eV": 0.89, "neighbours_there_Å": "O 2.14, O 2.15, O 2.16, Na 3.37", "guest_moves_Å": 4.4, "film's_largest_move_Å": 3.2, "lesser_sites_passed": 13}, {"top_eV": 2.41, "top_is": "the highest point of a pull or a band, as no saddle converged", "neighbours_at_the_top_Å": "O 2.17, O 2.27, O 2.64, Na 3.64", "next_site_eV": 1.21, "neighbours_there_Å": "O 2.11, O 2.16, O 2.28, Na 3.15, Na 3.26", "guest_moves_Å": 2.7, "film's_largest_move_Å": 1.9, "lesser_sites_passed": 1}, {"top_eV": 2.3, "neighbours_at_the_top_Å": "O 2.00, O 2.13, O 2.63, Na 2.99", "next_site_eV": 0.6, "neighbours_there_Å": "O 2.12, O 2.17, O 2.18, O 2.35", "guest_moves_Å": 2.9, "film's_largest_move_Å": 3.3, "lesser_sites_passed": 1}, {"top_eV": 1.96, "neighbours_at_the_top_Å": "O 2.04, O 2.18", "next_site_eV": 1.57, "neighbours_there_Å": "O 2.08, O 2.13, O 2.16, Na 3.03", "guest_moves_Å": 2.1, "film's_largest_move_Å": 2.6, "lesser_sites_passed": 5}], "film's_bonds_changed_at_the_end": {"broken": {"Na–O": 32}, "made": {"Na–O": 32}}, "lasting_change_in_the_film_eV": 0.13}}, "cell 2": {"search": "6 paths that a learned potential proposed, 231 pulls and 11 bands met 133 sites and 37 converged saddles, in 11,618 force calls, of which the last 3,806 gained little or nothing.", "barrier_eV": {"r²SCAN": 2.1, "r²SCAN+rVV10": 2.11, "PBEsol": 1.82, "HSE06": 1.99, "DD-PBE0": 2.06}, "r²SCAN": {"lowest_site": {"film's_bonds_changed": {"broken": {"Na–O": 7}, "made": {"Na–O": 6}}, "neighbours_Å": "O 2.02, O 2.10, O 2.27, Na 3.02", "guest's_Bader_charge_e": 1.43, "cell's_moment_μB": 0, "film's_strain_energy_eV": 4.24, "atoms_within_3.6_Å_of_the_guest_xyz": "O 0.78 -1.47 -1.14; O 1.10 1.53 -0.91; O -1.82 -0.11 -1.36; O 2.66 -0.09 1.27; Na -1.50 0.94 2.44; O -2.56 2.00 0.04; Si -2.81 1.13 -1.34; Na 2.89 -1.62 -0.52; Si 0.72 -1.95 -2.68; Si 2.70 1.82 -1.06"}, "highest_top": {"distance_from_the_lowest_site_Å": 8.5, "film's_bonds_changed_since_then": {"broken": {"Na–O": 22}, "made": {"Na–O": 18}}, "neighbours_Å": "O 2.08, O 2.17, O 2.52, O 2.56, Na 3.04", "guest's_Bader_charge_e": 1.44, "cell's_moment_μB": 0, "film's_strain_energy_eV": 4.52, "atoms_within_3.6_Å_of_the_guest_xyz": "O 1.04 1.27 -1.27; O 1.75 -0.55 1.16; O 1.53 -1.63 -1.17; O 0.26 1.93 1.66; Si 2.60 -1.14 -0.10; Na -0.24 -2.90 -0.88; O -2.28 -1.56 -1.36; Si 2.58 1.56 -0.92; O -2.99 -0.83 1.14; O -1.87 0.91 2.72; Si -2.82 -2.08 0.11; O 3.46 0.19 -0.66; Si 1.87 2.37 1.88"}, "hops": [{"top_eV": 1.68, "neighbours_at_the_top_Å": "O 2.08, O 2.09, O 2.61", "next_site_eV": 0.89, "neighbours_there_Å": "O 2.15, O 2.30, O 2.32, O 2.40", "guest_moves_Å": 2.9, "film's_largest_move_Å": 3.0, "lesser_sites_passed": 3}, {"top_eV": 1.82, "neighbours_at_the_top_Å": "O 2.10, O 2.21, O 2.36, Na 3.55", "next_site_eV": 0.59, "neighbours_there_Å": "O 2.10, O 2.12, O 2.16, Na 3.31", "guest_moves_Å": 3.0, "film's_largest_move_Å": 2.7}, {"top_eV": 0.96, "top_is": "the highest point of a pull or a band, as no saddle converged", "neighbours_at_the_top_Å": "O 2.09, O 2.12, O 2.19, Na 3.20", "next_site_eV": 0.46, "neighbours_there_Å": "O 2.09, O 2.11, O 2.17, Na 3.20", "guest_moves_Å": 0.1, "film's_largest_move_Å": 0.7}, {"top_eV": 1.23, "neighbours_at_the_top_Å": "O 2.13, O 2.15, O 2.17", "next_site_eV": 0.5, "neighbours_there_Å": "O 2.08, O 2.12, O 2.18, Na 3.19", "guest_moves_Å": 0.0, "film's_largest_move_Å": 3.1, "lesser_sites_passed": 3}, {"top_eV": 1.6, "top_is": "the highest point of a pull or a band, as no saddle converged", "neighbours_at_the_top_Å": "O 2.08, O 2.18, O 2.19", "next_site_eV": 0.91, "neighbours_there_Å": "O 2.12, O 2.17, O 2.20", "guest_moves_Å": 0.5, "film's_largest_move_Å": 2.4}, {"top_eV": 2.1, "neighbours_at_the_top_Å": "O 2.08, O 2.17, O 2.52, O 2.56, Na 3.04", "next_site_eV": 1.53, "neighbours_there_Å": "O 2.12, O 2.18, O 2.19, O 2.61, Na 3.17, Na 3.25", "guest_moves_Å": 5.7, "film's_largest_move_Å": 3.7, "lesser_sites_passed": 6}], "film's_bonds_changed_at_the_end": {"broken": {"Na–O": 24}, "made": {"Na–O": 22}}, "lasting_change_in_the_film_eV": 0.81}}}, "doubts": ["Some of these results are doubtful; see the notes after them."], "notes_on_the_results": {"doubts": ["In cell 2 the guest leaves the film damaged, so a lower way probably exists, which may be a collective one."]}, "run_times": ["further relaxations at one charge, in r²SCAN at the searches' cutoff, in our DFT code, 2 runs (109 atoms): 75 to 86 s each on one H100.", "a stretch of the search for hops, in r²SCAN at the searches' cutoff, in our DFT code, 5 runs (109 atoms): 286 to 1,709 s each on one H100.", "searches for saddles and their ends with a learned potential, and not DFT, 4 runs (109 atoms): 482 to 666 s each on one shared H100.", "saddles from proposed paths, in r²SCAN at the searches' cutoff, in our DFT code, 2 runs (109 atoms): 114 to 123 s each on one H100.", "bands that could complete a lower chain, in r²SCAN at the searches' cutoff, in our DFT code (109 atoms): 54 s on one H100.", "single points in r²SCAN, with the search for lower states, in our DFT code, 8 runs (108 to 109 atoms): 109 to 487 s each on 8 vCPUs (AMD EPYC 9755).", "single points in r²SCAN, then r²SCAN+rVV10, then PBEsol, with the search for lower states, in our DFT code, 5 runs (109 atoms): 70 to 88 s each on 8 vCPUs (AMD EPYC 9755).", "single points in HSE06, then DD-PBE0, with the search for lower states, in our DFT code, 5 runs (109 atoms): 14 to 20 s each on one H100.", "relaxations of the film with the guest taken out, in r²SCAN at the searches' cutoff, in our DFT code, 2 runs (108 atoms): 350 to 539 s each on 4 vCPUs (AMD EPYC 9755)."]}